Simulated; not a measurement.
{"formula": "Ba3MnRu2O9", "space_group": "P-3m1", "property": "orbital make-up of the electronic states", "method": {"name": "r²SCAN+U (U = 1.7 eV on Mn), with Löwdin's projections of the states", "program": "our DFT code", "known_error": "In our tests on eleven compounds of Cr to Ni, VASP's U, which acts on other orbitals than our DFT code's, gave the d states 1 to 9 points more of the valence edge, in one made the lowest empty state another band's, and moved the d states' centre up by up to 0.4 eV and the anion's p down by up to 0.6 in the five where those were compared, while another choice of orbitals often changes a share by 10 to 60% of itself."}, "notes": ["Our DFT code projects the states on free atoms' orbitals, made orthogonal by Löwdin's method, and our own script averages over energy, so counts and shares are approximate.", "A shell's centre is the mean energy of the middle 80% of its filled states, over all its element's atoms, and its marks are the means around their 10% and 90% points. Its count includes its share of the bonds, so a formally empty shell has one too.", "What a shell has below the lowest energy that is counted, as in the 2s bands of N, O and F, is left out, so its count can be short.", "Energies are from the valence-band top, and states are counted down to −12 eV, or −17 for Ba 5p. A shell may have gaps between its marks, so its centre is a mean and needn't be a level. Weight in a distant band can pull a mark far out, and the centre too.", "The U lowers the filled states of the shell that it acts on and raises the empty ones, so these figures depend on its size.", "The shares of the highest filled and the lowest empty state are means over any states that are degenerate with them. Those within 0.3 eV can differ, since a flatter band nearby can outweigh that state.", "The rest of the states lies in shells that aren't named, such as most elements' outer s, or in no orbital, as between the atoms. Most metals' empty p shells aren't projected on, so their neighbours' counts and shares take in part of that weight.", "The empty d shell of Ba is projected on for the shares, and not for the counts.", "The d shell of Ba is wide enough to take in part of the neighbours' states, so its weight in the filled states can be too high.", "These states are calculated without spin–orbit coupling, which would split Ba 5p.", "The remaining notes are on the crystal's structure and ground state.", "r²SCAN+U can choose the wrong magnetic order, or give one to a crystal that really has none."], "caution": "The crystal's structure or ground state is in some doubt; see the notes after the results.", "structure": {"cell": {"a": 5.725, "c": 7.025}, "sites": [["Ba", "1a", 0, 0, 0], ["Ba", "2d", "1/3", "2/3", 0.3335], ["Mn", "1b", 0, 0, 0.5], ["Ru", "2d", "1/3", "2/3", 0.8316], ["O", "3e", 0.5, 0, 0], ["O", "6i", 0.1744, 0.8256, 0.6782]], "relaxed_in": "r²SCAN+U (U = 1.7 eV on Mn)", "starting_structure": "a calculated one from the Alexandria database"}, "values": {"filled_shells": {"Ba 5p": {"electrons_per_atom": 5.9, "centre_eV": -11.04, "lower_mark_eV": -11.4, "upper_mark_eV": -9.5}, "Mn 3d": {"electrons_per_atom": 5.1, "centre_eV": -2.48, "lower_mark_eV": -4.9, "upper_mark_eV": -0.3}, "Ru 4d": {"electrons_per_atom": 5.6, "centre_eV": -4.25, "lower_mark_eV": -6.4, "upper_mark_eV": -0.4}, "O 2p": {"electrons_per_atom": 5.1, "centre_eV": -2.95, "lower_mark_eV": -5.8, "upper_mark_eV": -0.8}}, "shares_within_0.3_eV_of_the_valence_band_top_percent": {"O 2p": 50, "Ru 4d": 26, "Mn 3d": 18, "Ba 5d": 2, "the rest": 4}, "shares_within_0.3_eV_of_the_conduction_band_bottom_percent": {"Ru 4d": 60, "O 2p": 31, "Ba 5d": 4, "Mn 3d": 1, "the rest": 3}, "shares_of_the_highest_filled_state_percent": {"Mn 3d": 51, "O 2p": 37, "Ru 4d": 5, "the rest": 7}, "shares_of_the_lowest_empty_state_percent": {"Ru 4d": 62, "O 2p": 23, "Ba 5d": 8, "Mn 3d": 3, "the rest": 3}}, "ground_state": {"method": "r²SCAN+U", "program": "our DFT code", "energy_above_hull_meV_per_atom": 0, "magnetic_order": "antiferromagnetic"}, "notes_on_the_results": {"notes": ["The highest energy at which Ba 5p holds most of the states is −10.66 eV, and the next band begins 3.85 eV above that.", "The remaining notes are on the crystal's structure and ground state.", "The crystal has moments on Ru, which has no U, and in our tests on such compounds the gap in r²SCAN+U was typically a third of HSE06's.", "The ground state leaves out spin–orbit coupling, which is strong on Ru, and can change or remove the moments, and with them the order and any gap."]}, "run_times": {"this_property": ["Our DFT code, r²SCAN+U single point with density of states, 2 runs (30 atoms, 75 k-points, 484-point k-mesh for the density of states, spin-polarised): 50 to 52 s each on 16 vCPUs (AMD EPYC).", "Of these, the runs added for the analysis of the shells (methods run: r²SCAN+U) used 13 vCPU-minutes.", "Of these, the runs added for the analysis of the band edges (methods run: r²SCAN+U) used 14 vCPU-minutes.", "A calculation may also rest on runs that weren't added for it."]}}